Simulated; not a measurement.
{"formula": "FeC4PH12Br4", "space_group": "F-43m", "property": "electric field gradients and quadrupole couplings", "method": {"name": "r²SCAN+rVV10", "program": "dft", "known_error": "In our tests on 74 crystals, none a known magnet or with a U, 83 quadrupole couplings lay typically 10% from the measured ones, but small ones can be far off, and in four salts with nearly degenerate d orbitals Fe's Mössbauer splittings were mostly 1.6 to 3 times too large."}, "notes": ["The gradients are for atoms at rest. Vzz is the tensor's principal value of largest size. A coupling is the size of eQVzz/h, for the isotope's tabulated quadrupole moment Q (Stone, IAEA, INDC(NDS)-0833, 2021).", "The gradients are those of the magnetic state, whose order, uneven filling of the orbitals or slight distortion can give a site a gradient or an asymmetry that the structure's symmetry forbids. Where it makes a site's atoms differ, the largest is given. An NQR line leaves out the hyperfine field of that order, which would split it.", "Our tests had no ²H. Where water or a CH₃, NH₃ or NH₄ group turns, a measured coupling is an average, and can be far smaller.", "The remaining notes are on the crystal's structure and ground state.", "Without a U, the gap in r²SCAN+rVV10 of a compound with moments on an open d shell can be several times too narrow.", "r²SCAN+rVV10 can choose the wrong magnetic order, or give one to a crystal that really has none."], "values": {"sites": {"Fe": {"Vzz_1e21_V_per_m2": 0.018, "asymmetry": 0.0}, "C": {"Vzz_1e21_V_per_m2": 1.11, "asymmetry": 0.0}, "P": {"Vzz_1e21_V_per_m2": 0.009, "asymmetry": 0.0}, "H": {"Vzz_1e21_V_per_m2": 2.76, "asymmetry": 0.03, "isotope": "2H", "quadrupole_coupling_size_MHz": 0.19, "highest_NQR_line_MHz": 0.144}, "Br": {"Vzz_1e21_V_per_m2": 19.6, "asymmetry": 0.01, "Vzz_axis": "along ⟨111⟩ (towards a neighbouring Fe)", "isotope": "79Br", "quadrupole_coupling_size_MHz": 146, "highest_NQR_line_MHz": 73.2}}}, "structure": {"cell": {"a": 10.947}, "sites": [["Fe", "4a", 0, 0, 0], ["C", "16e", 0.4058, 0.4058, 0.4058], ["P", "4b", 0.5, 0.5, 0.5], ["H", "48h", 0.1515, 0.1515, 0.4638], ["Br", "16e", 0.8763, 0.8763, 0.8763]], "relaxed_in": "r²SCAN+rVV10", "starting_structure": "a calculated one from the Materials Project"}, "ground_state": {"method": "r²SCAN+rVV10", "program": "dft", "energy_above_hull_meV_per_atom": 0, "magnetic_order": "antiferromagnetic"}, "notes_on_the_results": {"notes": ["Among the atoms of Br, Vzz lies along 4 different directions.", "By Löwdin's projections, Br's p orbital along the axis of Vzz holds 1.72 electrons, and the two across it 1.90 each on average. These counts move charge from anions to cations, so they compare only between sites with like neighbours, and to about 0.03 electron. In our tests an imbalance of under 0.2 electron followed the gradient poorly."]}, "run_times": {"this_property": ["r²SCAN+rVV10 single point with electric field gradients (44 atoms, 64 k-points, spin-polarised): 33 s on 16 vCPUs (AMD EPYC).", "r²SCAN+rVV10 single point (44 atoms, 64 k-points, spin-polarised): 29 s on 16 vCPUs (AMD EPYC).", "Together these used 17 vCPU-minutes."]}}